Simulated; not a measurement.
{"film": "amorphous In–Zn oxide (In:Zn = 5:1)", "defect": "an oxygen vacancy", "method": "Plane-wave PAW DFT in VASP 6.6.1, with the potentials In_d, Ga_d_GW, Zn, O and H, at 450 eV, in a periodic amorphous cell of about 72 metal atoms, made self-consistent at the one k-point (¼, ¼, ¼). Each run begins with a rough one in PBEsol, which in a charged cell gives a BRMIX warning, as it starts from neutral atoms. Every run is a single point at a structure that r²SCAN relaxed in our DFT code, in a cell that a learned potential had quenched. A defect's structure is a minimum from a search about one site. It needn't be the lowest there, nor its charge the stable one. The cell has one defect for about 100 O, and a uniform background cancels any charge. Its O are matched to the perfect film's by the least movement, which also names any vacant site, and a distance from the defect is from the nearest of that site and its H. The O K edge is the absorption of X-rays by one O's 1s electron, in the dipole approximation, as the mean of three polarisations. The cell is made self-consistent, without spin, with a whole 1s electron or half of one taken from that O and from the cell, in the meta-GGA r²SCAN or LAK. With that density held, the empty levels are found at four special k-points. A line's energy is its level, plus the cost in total energy of the whole hole in the same functional, plus one constant for each method, which puts crystalline ZnO's highest peak at 537.6 eV, the median of seven published spectra, which span 1.1 eV. Lines are Gaussians, 1 eV wide at half height, and there are no vibrations or excitations of a second electron. Everything is for 528 to 548 eV. The edge is where the cross-section first reaches 0.25 Mb, the mean energy is weighted by it, and a peak is a maximum that stands out by 3% of the highest. An initial-state shift is the depth of r²SCAN's 1s level with no hole, less the mean in the perfect cell. For that, the levels of the half of the atoms that lie furthest from the defect are aligned with the perfect cell's. The O is the hydroxyl's, or at a vacancy the one within 4 Å whose level the vacancy changes most, up or down. It's compared with the O at the same site of the perfect film. A film's spectrum would be the mean over all its O. The initial-state shifts aren't corrected for the charged defect's periodic images or background. In, Ga and Zn count as bonded to O within 2.65, 2.35 and 2.5 Å, and to H within 2.45, 2.2 and 2.25, and H to O within 1.3.", "film's_making": "The film is modelled by 7 cubic, periodic and stoichiometric cells of 174 atoms, with no surface and no hydrogen of their own. A learned potential cooled each from a melt, at 30 K/ps from 1,900 to 700 K, at no pressure. Most compositions were cooled more slowly, but those like this one then tend to crystallise. 1 more of this film's cells was dropped for beginning to crystallise. r²SCAN relaxed the cells to zero pressure, though a cube keeps a shear stress of about 1 GPa, and aged them: it put a vacancy (neutral, and +2) or a proton at each O, or a hydride beside each metal atom, relaxed, undid that and relaxed again, and kept any form that was over 0.04 eV lower with no O–O or metal–metal bond. A wider search can still find lower ones. A sputtered or ALD film isn't made so, and its structure may differ.", "known_errors": "At three sites in r²SCAN with a whole hole, a 3×3×3 mesh in place of the four k-points changed the cross-section by 1% on average, and moved the edge and peaks by at most 0.1 eV, though a faint peak can come or go. No larger cell was tried, and no second code has repeated a spectrum.", "lab_check": "Six measured peaks of crystalline β-Ga₂O₃, In₂O₃ and Mg(OH)₂ were compared with our nearest ones. On the scale that we had fixed beforehand, from the highest peaks of ZnO and MgO, r²SCAN's with a whole hole were 1.0 eV off on average, or 30% of the peaks' spacing, which misses our bar of 15%. That matched different peaks of MgO, so after seeing the spectra we set the scale here on ZnO alone. On it the miss is 0.5 eV (15%) with a whole hole in either functional, which is no fresh test. Half a hole does as well on the oxides, but gives no separate first peak in the hydroxide. The heights weren't checked, and we found no measured spectrum of a film like these or of a defect.", "series": "O K edges: oxygen vacancies in amorphous In–Zn oxide (In:Zn = 5:1)", "cell": {"name": "cell 5, site 143", "atoms_with_no_defect": "In60 Zn12 O102", "side_Å": 13.24, "film's_density_g/cm³": 6.63}, "charge": "+2", "metals_about_the_vacant_site_in_the_perfect_film": "In2Zn2", "atoms_within_4_Å_of_the_defect_or_described_below,_by_their_numbers_in_this_cell,_xyz_in_Å": "the vacant site: 0.00 0.00 0.00; Zn 67: 1.94 0.87 0.84; In 38: -1.39 -1.43 1.36; In 40: 1.09 -1.75 -1.30; O 87: -0.39 -2.60 0.01; O 148: 0.34 -0.12 -2.64; O 119: 2.54 -0.37 -0.84; Zn 71: -0.56 1.46 -2.23; O 98: 0.72 2.02 1.79; O 162: -0.23 -0.69 2.83; O 102: -2.37 1.67 -1.46; O 157: 2.64 -0.64 1.93; O 75: -3.17 -0.35 1.02; O 96: -2.29 -1.53 -1.96; O 131: -0.19 3.26 -1.67; O 171: 2.99 2.15 -0.34; In 6: -3.64 -0.14 -1.16; In 3: -0.20 1.26 3.62; Zn 60: -3.12 1.45 1.72; O 123: 2.38 -3.06 -0.17; O 86: 0.07 -2.90 -2.68", "O": "atom 87", "is": "the most changed O within 4 Å", "neighbours_(and_how_many_O_each_metal_has)": "In at 2.05 Å (4 O), In at 2.15 Å (5 O), In at 2.25 Å (5 O), In at 2.38 Å (6 O)", "from_the_defect_Å": 2.63, "in_the_perfect_film": "In at 2.12 Å (5 O), In at 2.18 Å (5 O), In at 2.18 Å (6 O), In at 2.24 Å (6 O)", "moved_from_there_Å": 0.21, "initial-state_shift_in_r²SCAN_eV": 0.79, "of_which_the_change_from_the_perfect_film_eV": 0.91, "absorption_in_the_perfect_film": {"cross-section_in_Mb_at_every_0.5_eV_from_528_eV": {"r²SCAN, whole hole": "0.00 0.00 0.00 0.00 0.01 0.03 0.09 0.24 0.50 0.81 1.07 1.11 0.89 0.66 0.56 0.54 0.52 0.47 0.48 0.54 0.59 0.59 0.57 0.61 0.72 0.77 0.70 0.62 0.52 0.45 0.38 0.36 0.37 0.35 0.32 0.30 0.32 0.34 0.34 0.35 0.36", "r²SCAN, half a hole": "0.00 0.00 0.00 0.01 0.03 0.07 0.16 0.30 0.50 0.79 1.09 1.19 1.04 0.83 0.69 0.65 0.59 0.55 0.60 0.66 0.67 0.63 0.62 0.72 0.88 0.92 0.88 0.78 0.66 0.52 0.46 0.46 0.45 0.41 0.36 0.36 0.38 0.38 0.39 0.39 0.40", "LAK, whole hole": "0.00 0.00 0.00 0.00 0.01 0.04 0.11 0.27 0.52 0.82 1.03 1.06 0.86 0.66 0.56 0.53 0.50 0.45 0.46 0.51 0.55 0.55 0.53 0.57 0.69 0.75 0.68 0.60 0.52 0.46 0.39 0.37 0.36 0.33 0.30 0.29 0.32 0.34 0.34 0.34 0.35"}, "peaks_in_eV_(and_Mb)": {"r²SCAN, whole hole": "533.3 (1.12), 540.4 (0.77)", "r²SCAN, half a hole": "533.4 (1.20), 537.8 (0.67), 540.4 (0.92)", "LAK, whole hole": "533.3 (1.07), 540.4 (0.75)"}, "edge_eV": {"r²SCAN, whole hole": 531.52, "r²SCAN, half a hole": 531.35, "LAK, whole hole": 531.45}, "mean_energy_eV": {"r²SCAN, whole hole": 538.46, "r²SCAN, half a hole": 538.55, "LAK, whole hole": 538.44}}, "absorption_with_the_defect": {"cross-section_in_Mb_at_every_0.5_eV_from_528_eV": {"r²SCAN, whole hole": "0.00 0.00 0.00 0.00 0.02 0.10 0.22 0.37 0.58 0.88 1.07 0.97 0.80 0.67 0.64 0.63 0.62 0.55 0.46 0.46 0.52 0.53 0.49 0.47 0.51 0.60 0.61 0.55 0.55 0.49 0.42 0.35 0.31 0.31 0.31 0.29 0.29 0.33 0.38 0.40 0.40", "r²SCAN, half a hole": "0.00 0.00 0.00 0.01 0.04 0.12 0.28 0.47 0.68 0.93 1.06 1.05 0.96 0.89 0.86 0.80 0.71 0.59 0.55 0.61 0.66 0.61 0.55 0.54 0.64 0.72 0.70 0.73 0.67 0.57 0.47 0.40 0.39 0.37 0.34 0.32 0.34 0.39 0.42 0.43 0.41", "LAK, whole hole": "0.00 0.00 0.00 0.00 0.04 0.15 0.26 0.38 0.60 0.89 1.01 0.90 0.77 0.68 0.64 0.62 0.59 0.51 0.43 0.44 0.50 0.49 0.46 0.45 0.49 0.59 0.60 0.54 0.53 0.50 0.42 0.35 0.30 0.30 0.30 0.28 0.29 0.33 0.38 0.40 0.40"}, "peaks_in_eV_(and_Mb)": {"r²SCAN, whole hole": "533.0 (1.07), 538.2 (0.53), 540.7 (0.63)", "r²SCAN, half a hole": "533.2 (1.07), 537.9 (0.66), 541.5 (0.73)", "LAK, whole hole": "532.9 (1.01), 538.2 (0.50), 540.8 (0.62)"}, "edge_eV": {"r²SCAN, whole hole": 531.11, "r²SCAN, half a hole": 530.93, "LAK, whole hole": 530.96}, "mean_energy_eV": {"r²SCAN, whole hole": 538.23, "r²SCAN, half a hole": 538.23, "LAK, whole hole": 538.19}}, "change_from_the_perfect_film_eV": {"edge": {"r²SCAN, whole hole": -0.41, "r²SCAN, half a hole": -0.42, "LAK, whole hole": -0.49}, "mean energy": {"r²SCAN, whole hole": -0.23, "r²SCAN, half a hole": -0.32, "LAK, whole hole": -0.25}}, "run_times": ["r²SCAN ground state, with core levels and field gradients, in VASP, 2 runs (173 to 174 atoms): 475 to 589 s each on 16 vCPUs (AMD EPYC).", "r²SCAN single point with a core hole, and its absorption at that density, in VASP, 2 runs (173 to 174 atoms): 1,980 to 2,842 s each on 16 vCPUs (AMD EPYC, Intel Xeon).", "r²SCAN single point with half a core hole, and its absorption at that density, in VASP, 2 runs (173 to 174 atoms): 1,923 to 2,011 s each on 16 vCPUs (AMD EPYC).", "LAK single point with a core hole, and its absorption at that density, in VASP, 2 runs (173 to 174 atoms): 2,041 to 2,800 s each on 16 vCPUs (AMD EPYC, Intel Xeon).", "LAK ground state, with core levels and field gradients, in VASP, 2 runs (173 to 174 atoms): 663 to 847 s each on 16 vCPUs (AMD EPYC)."]}